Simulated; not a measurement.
{"formula": "FeTi2O5", "space_group": "Cmcm", "property": "surface energy and band edges", "of": {"face": "(0 0 1)", "terminations": ["O, with Ti at 0.46 Å beneath it as cut", "FeO, with O at 1.40 Å beneath it as cut"]}, "method": {"name": "r²SCAN+U (U = 2.5 eV on Fe and 1.4 eV on Ti) on a slab, with HSE06 for the band edges that are marked so", "program": "dft", "known_error": "Magnets with a gap are untested, and on ten faces of other crystals ionisation energies were on average 0.8 eV too low in r²SCAN and 0.4 eV off in HSE06, and up to 1.7 and 1.1 too low. No slab in those tests had a U."}, "notes": ["The slab was started in the crystal's magnetic order, and no other was tried at the face.", "The band edges are the crystal's own, and leave out the face's states in the gap, which either side may hold.", "The moments are sizes, for each element's outermost atoms, however deep those lie. Each is within a sphere whose radius is about 0.4 of its atom's shortest bond, so a change in that bond at the face changes the value by that alone.", "The cut breaks 10.9 Fe–O (2.01 to 2.28 Å) and 5.4 Ti–O (1.99 Å) bonds per nm², for the two new faces together.", "The slab's two sides differ, so its energy and stress are their means, and any pair of numbers is in the order of the terminations.", "The slab is bare and stoichiometric. A learned potential (PET-OMat) chose its cut and starting positions, from which r²SCAN+U relaxed it, with its middle held. A reconstruction may have been missed.", "The remaining notes are on the crystal's structure and ground state.", "In our tests on oxides, the gap in r²SCAN with a U missed measured ones by 0.5 eV on average, and was about as often too wide as too narrow.", "r²SCAN+U can choose the wrong magnetic order, or give one to a crystal that really has none."], "caution": "Some of these results are doubtful; see the notes after them.", "structure": {"cell": {"a": 3.738, "b": 9.823, "c": 10.126}, "sites": [["Fe", "4c", 0, 0.1923, 0.25], ["Ti", "8f", 0, 0.1337, 0.5665], ["O", "4c", 0, 0.7934, 0.25], ["O", "8f", 0, 0.0456, 0.1117], ["O", "8f", 0, 0.3138, 0.0583]], "relaxed_in": "r²SCAN+U (U = 2.5 eV on Fe and 1.4 eV on Ti)", "starting_structure": "a calculated one from the Materials Project", "slab": {"atoms": 96, "thickness_A": 30.4, "surface_cell": {"a": 5.26, "b": 7.48, "gamma": 69.2}}}, "values": {"mean_surface_energy_J_per_m2": 0.88, "ionisation_energy_eV": [5.29, 4.1], "electron_affinity_eV": [3.84, 2.65], "ionisation_energy_hse06_eV": [5.51, 4.2], "electron_affinity_hse06_eV": [3.55, 2.24], "empty_surface_states_below_conduction_bottom_eV": 0.22, "mean_tensile_surface_stress_averaged_over_directions_N_per_m": 0.2, "outer_atoms_move_out_from_slab_middle_A": [{"O": -0.03}, {"Fe": -0.14, "O": -0.14}], "moment_within_spheres_of_topmost_atoms_μB": [{"Fe": 3.39}, {"Fe": 3.25}], "their_moment_within_spheres_in_the_crystal_μB": [{"Fe": 3.4}, {"Fe": 3.4}]}, "ground_state": {"method": "r²SCAN+U", "program": "dft", "energy_above_hull_meV_per_atom": 2, "magnetic_order": "antiferromagnetic"}, "notes_on_the_results": {"notes": ["The surface energy isn't converged with thickness, or else the two slabs' spins or orbitals are in different states: a thinner slab gives 0.97 J/m².", "In HSE06 the crystal and the slab may have their open shells in different states, so its band edges are less sure.", "The surface stress isn't converged with thickness: a thinner slab gives -0.1 N/m.", "In the slab's middle, the orbitals that have a U started from the crystal's own filling. Near its faces they went on from a thinner slab's, which had started from that too. The free atoms were slightly shaken. Some or all of the outer Fe ions ended in another filling than the crystal's. The outer ions' other fillings weren't searched, and one may lie lower."]}, "run_times": {"this_property": ["The learned potential PET-OMat, first guess at the structure, which DFT may not use (32 atoms): 8 s on 4 vCPUs (Intel Xeon).", "The learned potential PET-OMat, screening and relaxations of candidate slabs, 5 runs: from 12 s (at most 96 atoms) to 7.2 min (at most 200 atoms, 6 faces) on 16 vCPUs (AMD EPYC), summing to 18 min.", "r²SCAN+U relaxation in a fixed cell, 9 runs (spin-polarised): from 77 s (32 atoms, 36 k-points, 6 steps) to 25 min (192 atoms, 2 k-points, cell with vacuum, 10 steps) on 16 vCPUs (AMD EPYC), summing to 1.9 h.", "r²SCAN+U relaxation in a fixed cell, 2 runs (288 atoms, 2 k-points, spin-polarised, cell with vacuum): 9.6 min (6 steps) and 11 min (9 steps) on 32 vCPUs (AMD EPYC).", "r²SCAN+U single point, 12 runs (spin-polarised): from 12 s (32 atoms, 36 k-points) to 10 min (96 atoms, 12 k-points, cell with vacuum) on 16 vCPUs (AMD EPYC), summing to 36 min.", "r²SCAN+U single point, 3 runs (spin-polarised, cell with vacuum): from 6.8 min (192 atoms, 8 k-points) to 16 min (288 atoms, 4 k-points) on 32 vCPUs (AMD EPYC), summing to 32 min.", "r²SCAN+U single point with band energies, 3 runs (spin-polarised, cell with vacuum): from 13 min (192 atoms, 8 k-points, bands at 17 k-points) to 29 min (288 atoms, 4 k-points, bands at 10 k-points) on 32 vCPUs (AMD EPYC), summing to 63 min.", "r²SCAN+U single point with band energies, 2 runs (spin-polarised): 8 s (32 atoms, 24 k-points, bands at 1 k-point) and 5.3 min (96 atoms, 12 k-points, bands at 29 k-points, cell with vacuum) on 16 vCPUs (AMD EPYC).", "HSE06 single point with band energies (32 atoms, 24 k-points, bands at 1 k-point, spin-polarised): 63 s on 16 vCPUs (AMD EPYC).", "HSE06 single point, with its SCF unconverged (128 atoms, 3 k-points, spin-polarised, cell with vacuum): 87 min on 32 vCPUs (Intel Xeon).", "HSE06 single point, with its SCF unconverged (64 atoms, 6 k-points, spin-polarised, cell with vacuum): 16 min on 16 vCPUs (AMD EPYC).", "HSE06 single point, out of memory (128 atoms, 3 k-points, spin-polarised, cell with vacuum): 21 s on 16 vCPUs (AMD EPYC).", "HSE06 single point (64 atoms, 6 k-points, spin-polarised, cell with vacuum): 17 h on 16 vCPUs (AMD EPYC).", "Together these used 433 vCPU-hours.", "These runs were for 4 cuts of its faces together."]}}